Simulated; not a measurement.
{"material": "amorphous Si₀.₇Ga₀.₃O₁.₁₃N₀.₄₈ on 4H-SiC", "family": "amorphous insulators on GaN and silicon carbide", "design": {"channel": "4H-SiC", "host": "Si", "guest": "Ga", "share": 0.3, "nitrogen": 0.3}, "what": "one cell of amorphous Si₀.₇Ga₀.₃O₁.₁₃N₀.₄₈", "formula": "Ga14N22O54Si33", "method": "Quenched from the melt with the learned potential PET-MAD, which also gave the vibrations, and relaxed with its cell in r²SCAN (our DFT code). The gap with vibrations is from one snapshot, so its difference from the gap at rest is noisy. A gap is at Γ. It passes over one filled level for every 20 anions, and up to as many empty ones that are spread over fewer than ten atoms. The optical permittivity is from r²SCAN in VASP.", "check_against_measurements": {"summary": "Barriers for holes were compared with 18 photoemission values from three groups, mostly of simple oxides on GaN. A change of insulator within one group's values was 0.63 eV off, against 1.03 eV for predicting no change, but among the metal oxides alone it was hardly better than predicting no change. Barriers for electrons failed the same check (1.6 eV off, no better than no change), and oxynitrides, the interface's own dipole and the other properties are unchecked.", "properties": {"barrier for holes": {"bar": "missed, with an error in a change of 0.63 eV, where 0.5 was allowed and predicting no change gives 1.03", "least_change_taken_as_resolved": "0.65 eV"}}, "failed": {"barrier for electrons": "an error in a change of 1.63 eV, against a bar of 0.50 and 1.60 for predicting no change"}}, "known_limit": "Against 12 measured cases on GaN and SiC, ten of this method's conduction edges were within about 0.8 eV, as often high as low. MgO's was about 3 eV too low, and that of an oxide of Al and Ti 1.5 eV too high. So a change in the barrier for electrons between insulators was no better than predicting none.", "caveats": ["By our own rule, a cell is partly crystallised if its cations' strongest Bragg peak is over half a perfect crystal's. Glassy ones have 0.15 to 0.4 of it, and some lie between.", "The hybrid's gaps of these glasses can miss those of real films by about 2 eV either way. Silica's is 9.9 eV against a measured 8.9 (Afanas'ev and Stesmans, 2000), and MgO's barriers on GaN are 2.3 eV for holes and 0.1 for electrons, against a measured 1.2 and 2.8 (Supardan and colleagues, 2019)."], "quench_ps": 14.4, "partly_crystallised": false, "density_g_cm3": 2.967, "optical_permittivity_zz": 2.793, "gap_ev": {"r2scan": 3.358, "hse06": 4.425, "dielectric_dependent_pbe0": 6.191, "dielectric_dependent_pbe0_with_vibrations": 6.187}, "cations": {"Ga": {"anions_around": 3.643, "median_bond_angstrom": 1.858}, "Si": {"anions_around": 4.0, "median_bond_angstrom": 1.66}}, "largest_force_left_ev_angstrom": 0.052, "structure_from_learned_potential": {"lattice_angstrom": [[12.024, 0.0, 0.0], [0.0, 12.024, 0.0], [0.0, 0.0, 12.024]], "sites_fractional": [["O", 0.5849, 0.0101, 0.3202], ["O", 0.553, 0.0356, 0.7009], ["N", 0.5467, 0.788, 0.0067], ["O", 0.3034, 0.6964, 0.2659], ["N", 0.6622, 0.2314, 0.2194], ["O", 0.7181, 0.1261, 0.582], ["O", 0.3842, 0.9121, 0.9261], ["Si", 0.1062, 0.6425, 0.6901], ["N", 0.7866, 0.2504, 0.8438], ["O", 0.7858, 0.673, 0.2019], ["O", 0.6384, 0.5475, 0.6764], ["N", 0.6697, 0.7912, 0.3511], ["N", 0.3103, 0.478, 0.7951], ["N", 0.6003, 0.7676, 0.7521], ["Si", 0.1829, 0.4094, 0.7743], ["O", 0.1448, 0.3462, 0.8909], ["Si", 0.5738, 0.6652, 0.6592], ["Si", 0.405, 0.0145, 0.0146], ["O", 0.0764, 0.6836, 0.5639], ["Si", 0.7939, 0.1918, 0.1896], ["O", 0.2933, 0.0404, 0.0852], ["Si", 0.9184, 0.291, 0.3757], ["Si", 0.5783, 0.8988, 0.3914], ["Ga", 0.0323, 0.2476, 0.5906], ["Si", 0.0315, 0.9162, 0.3031], ["Si", 0.8882, 0.1649, 0.8031], ["Si", 0.62, 0.9036, 0.0459], ["O", 0.0285, 0.0229, 0.3848], ["N", 0.8426, 0.4027, 0.0054], ["Ga", 0.0454, 0.9095, 0.0528], ["Ga", 0.8245, 0.3732, 0.7603], ["Si", 0.7633, 0.2874, 0.9768], ["O", 0.2771, 0.7278, 0.488], ["O", 0.2145, 0.1379, 0.8814], ["Si", 0.779, 0.2426, 0.583], ["Si", 0.3336, 0.1509, 0.8249], ["Ga", 0.5607, 0.1038, 0.208], ["N", 0.2378, 0.6894, 0.7115], ["O", 0.5327, 0.3997, 0.7814], ["O", 0.0772, 0.8123, 0.9479], ["Si", 0.9764, 0.7408, 0.8908], ["N", 0.5007, 0.4083, 0.5542], ["Ga", 0.8332, 0.5413, 0.9275], ["N", 0.7206, 0.8848, 0.1444], ["Si", 0.5954, 0.0662, 0.5762], ["O", 0.8694, 0.8224, 0.8632], ["Ga", 0.4034, 0.7044, 0.3717], ["N", 0.0384, 0.2761, 0.4382], ["O", 0.6977, 0.9401, 0.9354], ["N", 0.4311, 0.6422, 0.6556], ["Si", 0.8314, 0.9431, 0.9093], ["Si", 0.6397, 0.6656, 0.4162], ["O", 0.868, 0.507, 0.7796], ["Ga", 0.5212, 0.8896, 0.7009], ["Ga", 0.1199, 0.1436, 0.3927], ["N", 0.5138, 0.5928, 0.3883], ["O", 0.6934, 0.5944, 0.934], ["O", 0.3667, 0.2739, 0.7868], ["O", 0.1564, 0.619, 0.1293], ["Si", 0.1842, 0.0869, 0.1542], ["O", 0.3128, 0.769, 0.0617], ["O", 0.2977, 0.2298, 0.519], ["Si", 0.5035, 0.4527, 0.417], ["Si", 0.4096, 0.7827, 0.9691], ["O", 0.5179, 0.1482, 0.5069], ["O", 0.3101, 0.0986, 0.7019], ["O", 0.395, 0.6814, 0.8782], ["O", 0.1264, 0.122, 0.572], ["Si", 0.3999, 0.4433, 0.1043], ["Ga", 0.0708, 0.5813, 0.2435], ["O", 0.8138, 0.1891, 0.0562], ["O", 0.4411, 0.2002, 0.1668], ["O", 0.8572, 0.0347, 0.8109], ["O", 0.2978, 0.3911, 0.1739], ["O", 0.1068, 0.5045, 0.7148], ["Si", 0.3327, 0.7424, 0.6164], ["O", 0.5204, 0.4174, 0.1682], ["O", 0.8189, 0.068, 0.2308], ["Ga", 0.3283, 0.2708, 0.2573], ["O", 0.458, 0.8411, 0.3942], ["Si", 0.2367, 0.1805, 0.6237], ["N", 0.9025, 0.8679, 0.2516], ["O", 0.3849, 0.8631, 0.6374], ["Si", 0.802, 0.5598, 0.2709], ["O", 0.1202, 0.1773, 0.0636], ["O", 0.1677, 0.296, 0.6824], ["O", 0.7343, 0.4557, 0.2103], ["Si", 0.6284, 0.3691, 0.2349], ["N", 0.9045, 0.9706, 0.0291], ["Si", 0.8419, 0.9588, 0.1547], ["O", 0.7055, 0.3454, 0.6426], ["N", 0.899, 0.2334, 0.6672], ["Si", 0.2844, 0.6624, 0.1398], ["N", 0.413, 0.3754, 0.9804], ["O", 0.6066, 0.9426, 0.5201], ["Si", 0.1405, 0.7082, 0.4467], ["O", 0.6134, 0.3932, 0.3664], ["O", 0.7479, 0.5838, 0.3933], ["N", 0.1038, 0.968, 0.1834], ["O", 0.406, 0.3574, 0.3734], ["N", 0.2196, 0.158, 0.274], ["O", 0.9387, 0.6414, 0.9701], ["O", 0.6312, 0.2907, 0.9934], ["O", 0.8137, 0.2874, 0.4597], ["Si", 0.4125, 0.3889, 0.843], ["Ga", 0.4941, 0.2515, 0.0278], ["Si", 0.5881, 0.4247, 0.661], ["Ga", 0.8951, 0.4045, 0.146], ["O", 0.0178, 0.6986, 0.7702], ["Ga", 0.4394, 0.2726, 0.5081], ["O", 0.3768, 0.5738, 0.0936], ["N", 0.8945, 0.2779, 0.2421], ["Si", 0.3445, 0.6153, 0.7701], ["O", 0.1313, 0.5953, 0.3781], ["O", 0.4241, 0.1216, 0.9239], ["O", 0.093, 0.8128, 0.3738], ["Si", 0.7671, 0.7988, 0.2471], ["Ga", 0.6313, 0.7183, 0.8948], ["O", 0.6244, 0.7079, 0.5423], ["N", 0.9355, 0.5118, 0.2532], ["Si", 0.1181, 0.2159, 0.9326], ["N", 0.5289, 0.008, 0.0823], ["O", 0.006, 0.1825, 0.8668]]}, "structure_after_r2scan": {"lattice_angstrom": [[11.884, -0.193, -0.151], [-0.193, 11.888, 0.195], [-0.151, 0.195, 12.189]], "sites_fractional": [["O", 0.6016, 0.0063, 0.3169], ["O", 0.57, 0.0503, 0.681], ["N", 0.5383, 0.7803, 0.0114], ["O", 0.3018, 0.6893, 0.2678], ["N", 0.6693, 0.2309, 0.2183], ["O", 0.7098, 0.1538, 0.5349], ["O", 0.3765, 0.9093, 0.9332], ["Si", 0.1047, 0.6468, 0.6921], ["N", 0.7951, 0.2661, 0.8454], ["O", 0.815, 0.6627, 0.2324], ["O", 0.6359, 0.5504, 0.6589], ["N", 0.678, 0.7841, 0.3544], ["N", 0.3123, 0.4802, 0.7948], ["N", 0.6091, 0.7757, 0.7459], ["Si", 0.1845, 0.4091, 0.7701], ["O", 0.1442, 0.3437, 0.8857], ["Si", 0.5754, 0.671, 0.6587], ["Si", 0.4057, 0.0095, 0.0183], ["O", 0.0726, 0.6875, 0.5656], ["Si", 0.8018, 0.192, 0.1891], ["O", 0.2965, 0.0381, 0.0866], ["Si", 0.9323, 0.3335, 0.3658], ["Si", 0.5878, 0.8934, 0.3887], ["Ga", 0.0168, 0.233, 0.5796], ["Si", 0.04, 0.9152, 0.3028], ["Si", 0.8804, 0.172, 0.7982], ["Si", 0.6181, 0.8927, 0.0523], ["O", 0.0479, 0.0192, 0.3854], ["N", 0.83, 0.4173, 0.0124], ["Ga", 0.0456, 0.9102, 0.051], ["Ga", 0.8246, 0.3852, 0.7517], ["Si", 0.7646, 0.2921, 0.9759], ["O", 0.2805, 0.7307, 0.4899], ["O", 0.2143, 0.1357, 0.8783], ["Si", 0.7763, 0.2672, 0.5646], ["Si", 0.336, 0.1516, 0.8276], ["Ga", 0.5673, 0.0998, 0.205], ["N", 0.2392, 0.6963, 0.709], ["O", 0.537, 0.4105, 0.7808], ["O", 0.0815, 0.8232, 0.944], ["Si", 0.9792, 0.7495, 0.886], ["N", 0.4859, 0.3935, 0.5556], ["Ga", 0.8254, 0.5521, 0.9239], ["N", 0.7246, 0.8684, 0.146], ["Si", 0.5938, 0.077, 0.5519], ["O", 0.8742, 0.8322, 0.8537], ["Ga", 0.4025, 0.6982, 0.3757], ["N", 0.0412, 0.2734, 0.4346], ["O", 0.6942, 0.9218, 0.9379], ["N", 0.4316, 0.6474, 0.6596], ["Si", 0.8276, 0.9434, 0.9076], ["Si", 0.638, 0.6607, 0.4247], ["O", 0.8593, 0.5226, 0.7784], ["Ga", 0.5402, 0.8996, 0.6802], ["Ga", 0.1232, 0.1553, 0.3768], ["N", 0.5113, 0.5843, 0.3945], ["O", 0.6859, 0.6047, 0.9279], ["O", 0.3756, 0.2765, 0.7956], ["O", 0.1507, 0.5948, 0.1456], ["Si", 0.187, 0.0843, 0.1495], ["O", 0.297, 0.7577, 0.0593], ["O", 0.2666, 0.2009, 0.5137], ["Si", 0.4956, 0.4409, 0.4201], ["Si", 0.3999, 0.7772, 0.9736], ["O", 0.495, 0.1388, 0.485], ["O", 0.3146, 0.1037, 0.7054], ["O", 0.391, 0.682, 0.8797], ["O", 0.0987, 0.1128, 0.6235], ["Si", 0.4059, 0.4443, 0.1021], ["Ga", 0.0793, 0.5607, 0.269], ["O", 0.8207, 0.1966, 0.0573], ["O", 0.4471, 0.1973, 0.1652], ["O", 0.8353, 0.0432, 0.8116], ["O", 0.3001, 0.3857, 0.1634], ["O", 0.1044, 0.5073, 0.7169], ["Si", 0.3369, 0.7498, 0.6168], ["O", 0.5249, 0.4171, 0.1721], ["O", 0.818, 0.0631, 0.2227], ["Ga", 0.335, 0.2666, 0.2491], ["O", 0.4639, 0.8365, 0.3849], ["Si", 0.2195, 0.1749, 0.6357], ["N", 0.9076, 0.8692, 0.2538], ["O", 0.395, 0.8717, 0.6276], ["Si", 0.8069, 0.548, 0.3045], ["O", 0.1201, 0.1695, 0.0549], ["O", 0.1815, 0.3038, 0.6805], ["O", 0.7364, 0.4548, 0.2305], ["Si", 0.6279, 0.3624, 0.2436], ["N", 0.9027, 0.9686, 0.0272], ["Si", 0.8437, 0.9546, 0.1523], ["O", 0.7, 0.3532, 0.6365], ["N", 0.8874, 0.2434, 0.6607], ["Si", 0.2797, 0.6516, 0.1452], ["N", 0.4235, 0.3838, 0.9804], ["O", 0.6107, 0.9452, 0.5148], ["Si", 0.1427, 0.7066, 0.4537], ["O", 0.6026, 0.3776, 0.3721], ["O", 0.7439, 0.5738, 0.4167], ["N", 0.1056, 0.9647, 0.1815], ["O", 0.3902, 0.3517, 0.3739], ["N", 0.2222, 0.1578, 0.2635], ["O", 0.9371, 0.6507, 0.9686], ["O", 0.6313, 0.2732, 0.982], ["O", 0.8308, 0.3344, 0.4581], ["Si", 0.418, 0.3957, 0.8441], ["Ga", 0.4934, 0.2512, 0.026], ["Si", 0.5801, 0.4254, 0.6562], ["Ga", 0.8824, 0.4071, 0.1515], ["O", 0.0212, 0.7046, 0.771], ["Ga", 0.4115, 0.258, 0.507], ["O", 0.3801, 0.5754, 0.1009], ["N", 0.9029, 0.2782, 0.2426], ["Si", 0.3438, 0.6196, 0.7702], ["O", 0.1408, 0.5855, 0.399], ["O", 0.426, 0.1204, 0.9289], ["O", 0.0953, 0.8039, 0.3703], ["Si", 0.778, 0.7917, 0.2552], ["Ga", 0.6244, 0.7324, 0.8928], ["O", 0.6154, 0.7187, 0.5394], ["N", 0.9389, 0.4828, 0.2994], ["Si", 0.117, 0.2111, 0.9255], ["N", 0.5326, 0.0005, 0.0855], ["O", 0.0038, 0.1758, 0.8579]]}, "run_times": ["r²SCAN and HSE06 on the channel's crystal in our DFT code (8 atoms): 8 s on 16 vCPUs (Intel Xeon).", "melt, quench and vibrations of the glass with PET-MAD, 6 runs (123 atoms): 2,145 to 3,449 s each on 4 vCPUs (AMD EPYC).", "r²SCAN relaxation of the glass in our DFT code, 6 runs (123 atoms): 153 to 529 s each on 16 vCPUs (AMD EPYC, Intel Xeon).", "levels of the glass in our DFT code, once with HSE06 and twice with dielectric-dependent PBE0, 6 runs (123 atoms): 252 to 461 s each on 16 vCPUs (AMD EPYC, Intel Xeon).", "melt and quench of the insulator on the channel with PET-MAD, 10 runs (301 atoms): 1,266 to 3,832 s each on 16 vCPUs (AMD EPYC, Intel Xeon).", "r²SCAN relaxation of the stack in our DFT code, 10 runs (397 atoms): 159 to 298 s each on 16 vCPUs (AMD EPYC, Intel Xeon)."]}